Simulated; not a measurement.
{"formula": "BaLaReN4", "space_group": "P2_1/m", "property": "refractive index and optical absorption", "method": {"name": "r²SCAN by independent particles, moved to HSE06's gap, without excitons, local fields, phonons or spin–orbit coupling", "program": "dft", "known_error": "In our tests on 54 crystals with direct gaps over 1.2 eV, it missed the refractive index measured below the gap by 3% on average, while Abbe numbers were about a quarter too high, and absorption near the edge was often only half the measured."}, "notes": ["If p, d or f levels of Re form a band edge, spin–orbit coupling mixes them, which can brighten a weak or forbidden transition, though not one that parity forbids, and can shrink the spread between polarisations. r²SCAN misplaces the f levels of La, so the transitions from or to them are unreliable.", "The onsets share the error of HSE06's gap. In our tests on 150 semiconductors to which it gave 1 to 4 eV, HSE06 missed the measured gap by 0.3 eV on average, and was up to about 1 eV too narrow in ionic ones.", "Coordinates of k are in the reciprocal axes of the conventional cell.", "The remaining notes are on the crystal's structure and ground state.", "The gap in r²SCAN is typically 20 to 30% too narrow, by our tests."], "structure": {"cell": {"a": 6.213, "b": 5.959, "c": 7.467, "beta": 107.06}, "sites": [["Ba", "2e", 0.2129, 0.25, 0.4271], ["La", "2e", 0.2839, 0.25, 0.9492], ["Re", "2e", 0.7441, 0.25, 0.821], ["N", "2e", 0.9244, 0.25, 0.0574], ["N", "2e", 0.9282, 0.25, 0.6716], ["N", "4f", 0.4432, 0.5088, 0.2147]], "relaxed_in": "r²SCAN", "starting_structure": "a calculated one from the Alexandria database"}, "values": {"refractive_index_at_long_wavelengths": 2.36, "electronic_permittivity": 5.55, "refractive_index_at_589_nm": 2.47, "refractive_index_at_589_nm_by_polarisation": {"along b": 2.44, "nearly perpendicular to the ab plane": 2.44, "at 5° from a": 2.54}, "birefringence_at_long_wavelengths": 0.094, "birefringence_at_589_nm": 0.104, "abbe_number": 15, "onset_of_direct_absorption_at_1_per_μm_eV": 3.38, "onset_above_band_gap_eV": 0.12, "onset_of_direct_absorption_at_10_per_μm_eV": 3.84, "direct_absorption_at_589_nm_per_μm": 0, "efficiency_of_an_ideal_solar_cell_0.5_μm_thick_by_direct_absorption_percent": 1.9}, "ground_state": {"method": "r²SCAN", "program": "dft", "energy_above_hull_meV_per_atom": 0, "magnetic_order": "none"}, "notes_on_the_results": {"notes": ["Every transition is moved up by 0.67 eV, which makes the least direct gap 3.28 eV, as in HSE06. That is also its band gap, to within 0.02 eV.", "The transition across r²SCAN's least direct gap, at a point near k = (0.27, 0, −0.02), is forbidden or nearly so: its Kane energy 2|p|²/m is under 0.01 eV. The first transition at that point whose mean Kane energy is 1 eV or more lies 1.14 eV higher.", "Some polarisation reaches 1 per μm at 3.32 eV, and at 3.62 eV all of them do, a spread of 0.30 eV. The first polarisation lies along c and the last at 4° from a, 77° apart.", "Up to 10 eV, the mean ε₂, smoothed by 0.1 eV, has peaks of 6.6 at 5.3 eV and 7.1 at 7.7 eV."]}, "run_times": {"this_property": ["HSE06 single point with band energies (14 atoms, 36 k-points, bands at 9 k-points): 21 s on 16 vCPUs (AMD EPYC).", "r²SCAN single point with independent-particle optics (14 atoms, 72 k-points, 36-point k-mesh for the optics, 152 bands, k·p interpolation between the k-points): 79 s on 4 vCPUs (AMD EPYC).", "r²SCAN single point with independent-particle optics (14 atoms, 72 k-points, 1 k-point for the optics, 70 empty bands): 28 s on 4 vCPUs (AMD EPYC).", "Together these used 13 vCPU-minutes."]}}